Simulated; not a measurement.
{"material": "amorphous Ta₀.₇B₀.₃O₂.₂ on 4H-SiC", "family": "amorphous insulators on GaN and silicon carbide", "design": {"channel": "4H-SiC", "host": "Ta", "guest": "B", "share": 0.3, "nitrogen": 0}, "what": "one periodic stack of amorphous Ta₀.₇B₀.₃O₂.₂ and 4H-SiC(0001), with two interfaces", "formula": "Ta21B9C120H24O78Si120", "method": "Quenched from the melt with the learned potential PET-MAD, and partly relaxed in r²SCAN with the channel's inner planes held. The barriers use this stack's line-up, HSE06 edges for the channel, and dielectric-dependent PBE0 edges for the vibrating glass. The channel is two mirrored halves, whose backs are capped with hydrogen and face each other across a gap.", "check_against_measurements": {"summary": "Barriers for holes were compared with 18 photoemission values from three groups, mostly of simple oxides on GaN. A change of insulator within one group's values was 0.63 eV off, against 1.03 eV for predicting no change, but among the metal oxides alone it was hardly better than predicting no change. Barriers for electrons failed the same check (1.6 eV off, no better than no change), and oxynitrides, the interface's own dipole and the other properties are unchecked.", "properties": {"barrier for holes": {"bar": "missed, with an error in a change of 0.63 eV, where 0.5 was allowed and predicting no change gives 1.03", "least_change_taken_as_resolved": "0.65 eV"}}, "failed": {"barrier for electrons": "an error in a change of 1.63 eV, against a bar of 0.50 and 1.60 for predicting no change"}}, "known_limit": "Against 12 measured cases on GaN and SiC, ten of this method's conduction edges were within about 0.8 eV, as often high as low. MgO's was about 3 eV too low, and that of an oxide of Al and Ti 1.5 eV too high. So a change in the barrier for electrons between insulators was no better than predicting none.", "caveats": ["By our own rule, a cell is partly crystallised if its cations' strongest Bragg peak is over half a perfect crystal's. Glassy ones have 0.15 to 0.4 of it, and some lie between.", "The hybrid's gaps of these glasses can miss those of real films by about 2 eV either way. Silica's is 9.9 eV against a measured 8.9 (Afanas'ev and Stesmans, 2000), and MgO's barriers on GaN are 2.3 eV for holes and 0.1 for electrons, against a measured 1.2 and 2.8 (Supardan and colleagues, 2019)."], "quench_ps": 13.8, "partly_crystallised": false, "strongest_bragg_peak_of_the_cations": 0.21, "barriers_ev": {"electrons": 0.311, "holes": 2.555}, "r2scan_gap_at_one_k_point_ev": 2.342, "largest_force_left_ev_angstrom": 0.057, "structure_from_learned_potential": {"lattice_angstrom": [[9.228, 5.328, 0.0], [-9.228, 5.328, 0.0], [0.0, 0.0, 45.594]], "sites_fractional": [["Si", 0.9991, 0.4999, 0.6004], ["Si", 0.1625, 0.8345, 0.6017], ["Si", 0.9949, 0.0063, 0.6011], ["Si", 0.1698, 0.3385, 0.6011], ["Si", 0.3309, 0.6681, 0.5998], ["Si", 0.3294, 0.1652, 0.6011], ["Si", 0.4972, 0.4997, 0.6018], ["Si", 0.6651, 0.835, 0.6029], ["Si", 0.5, 0.0043, 0.5987], ["Si", 0.67, 0.3338, 0.6006], ["Si", 0.8295, 0.6581, 0.6026], ["Si", 0.8337, 0.1668, 0.5989], ["C", 0.1648, 0.6691, 0.5874], ["C", 0.3295, 0.9994, 0.587], ["C", 0.1656, 0.1688, 0.5874], ["C", 0.3344, 0.503, 0.5863], ["C", 0.4993, 0.8347, 0.5877], ["C", 0.4997, 0.3329, 0.5885], ["C", 0.6656, 0.6668, 0.5891], ["C", 0.8286, 0.9982, 0.5862], ["C", 0.6683, 0.1688, 0.5859], ["C", 0.8332, 0.4986, 0.586], ["C", 0.9951, 0.8344, 0.5892], ["C", 0.0016, 0.3346, 0.587], ["Si", 0.1662, 0.6672, 0.5459], ["Si", 0.332, 0.9997, 0.5457], ["Si", 0.1664, 0.1671, 0.546], ["Si", 0.3337, 0.5004, 0.5456], ["Si", 0.5004, 0.8333, 0.546], ["Si", 0.5, 0.3335, 0.5464], ["Si", 0.6666, 0.6669, 0.5468], ["Si", 0.8321, 0.9989, 0.5455], ["Si", 0.6673, 0.1675, 0.5452], ["Si", 0.8332, 0.4997, 0.5455], ["Si", 0.9987, 0.8333, 0.5467], ["Si", 0.0005, 0.3337, 0.5457], ["C", 0.1667, 0.5, 0.5321], ["C", 0.3333, 0.8333, 0.5321], ["C", 0.1667, 1.0, 0.5321], ["C", 0.3333, 0.3333, 0.5321], ["C", 0.5, 0.6667, 0.5321], ["C", 0.5, 0.1667, 0.5321], ["C", 0.6667, 0.5, 0.5321], ["C", 0.8333, 0.8333, 0.5321], ["C", 0.6667, 1.0, 0.5321], ["C", 0.8333, 0.3333, 0.5321], ["C", 0.0, 0.6667, 0.5321], ["C", 0.0, 0.1667, 0.5321], ["Si", 0.1667, 0.5, 0.4906], ["Si", 0.3333, 0.8333, 0.4906], ["Si", 0.1667, 1.0, 0.4906], ["Si", 0.3333, 0.3333, 0.4906], ["Si", 0.5, 0.6667, 0.4906], ["Si", 0.5, 0.1667, 0.4906], ["Si", 0.6667, 0.5, 0.4906], ["Si", 0.8333, 0.8333, 0.4906], ["Si", 0.6667, 1.0, 0.4906], ["Si", 0.8333, 0.3333, 0.4906], ["Si", 0.0, 0.6667, 0.4906], ["Si", 0.0, 0.1667, 0.4906], ["C", 0.1667, 0.6667, 0.4768], ["C", 0.3333, 0.0, 0.4768], ["C", 0.1667, 0.1667, 0.4768], ["C", 0.3333, 0.5, 0.4768], ["C", 0.5, 0.8333, 0.4768], ["C", 0.5, 0.3333, 0.4768], ["C", 0.6667, 0.6667, 0.4768], ["C", 0.8333, 0.0, 0.4768], ["C", 0.6667, 0.1667, 0.4768], ["C", 0.8333, 0.5, 0.4768], ["C", 0.0, 0.8333, 0.4768], ["C", 0.0, 0.3333, 0.4768], ["Si", 0.1667, 0.6667, 0.4354], ["Si", 0.3333, 0.0, 0.4354], ["Si", 0.1667, 0.1667, 0.4354], ["Si", 0.3333, 0.5, 0.4354], ["Si", 0.5, 0.8333, 0.4354], ["Si", 0.5, 0.3333, 0.4354], ["Si", 0.6667, 0.6667, 0.4354], ["Si", 0.8333, 0.0, 0.4354], ["Si", 0.6667, 0.1667, 0.4354], ["Si", 0.8333, 0.5, 0.4354], ["Si", 0.0, 0.8333, 0.4354], ["Si", 0.0, 0.3333, 0.4354], ["C", 1.0, 0.5, 0.4217], ["C", 0.1667, 0.8333, 0.4217], ["C", 0.0, 0.0, 0.4217], ["C", 0.1667, 0.3333, 0.4217], ["C", 0.3333, 0.6667, 0.4217], ["C", 0.3333, 0.1667, 0.4217], ["C", 0.5, 0.5, 0.4217], ["C", 0.6667, 0.8333, 0.4217], ["C", 0.5, 1.0, 0.4217], ["C", 0.6667, 0.3333, 0.4217], ["C", 0.8333, 0.6667, 0.4217], ["C", 0.8333, 0.1667, 0.4217], ["Si", 1.0, 0.5, 0.3802], ["Si", 0.1667, 0.8333, 0.3802], ["Si", 0.0, 0.0, 0.3802], ["Si", 0.1667, 0.3333, 0.3802], ["Si", 0.3333, 0.6667, 0.3802], ["Si", 0.3333, 0.1667, 0.3802], ["Si", 0.5, 0.5, 0.3802], ["Si", 0.6667, 0.8333, 0.3802], ["Si", 0.5, 1.0, 0.3802], ["Si", 0.6667, 0.3333, 0.3802], ["Si", 0.8333, 0.6667, 0.3802], ["Si", 0.8333, 0.1667, 0.3802], ["C", 0.1667, 0.6667, 0.3663], ["C", 0.3333, 0.0, 0.3663], ["C", 0.1667, 0.1667, 0.3663], ["C", 0.3333, 0.5, 0.3663], ["C", 0.5, 0.8333, 0.3663], ["C", 0.5, 0.3333, 0.3663], ["C", 0.6667, 0.6667, 0.3663], ["C", 0.8333, 0.0, 0.3663], ["C", 0.6667, 0.1667, 0.3663], ["C", 0.8333, 0.5, 0.3663], ["C", 0.0, 0.8333, 0.3663], ["C", 0.0, 0.3333, 0.3663], ["H", 0.1667, 0.6667, 0.3429], ["H", 0.3333, 0.0, 0.3429], ["H", 0.1667, 0.1667, 0.3429], ["H", 0.3333, 0.5, 0.3429], ["H", 0.5, 0.8333, 0.3429], ["H", 0.5, 0.3333, 0.3429], ["H", 0.6667, 0.6667, 0.3429], ["H", 0.8333, 0.0, 0.3429], ["H", 0.6667, 0.1667, 0.3429], ["H", 0.8333, 0.5, 0.3429], ["H", 0.0, 0.8333, 0.3429], ["H", 0.0, 0.3333, 0.3429], ["Si", 0.0023, 0.5028, 0.0017], ["Si", 0.1709, 0.8351, 0.9999], ["Si", 0.0014, 0.0007, 0.0003], ["Si", 0.1652, 0.3339, 0.9997], ["Si", 0.3303, 0.6627, 0.9975], ["Si", 0.3332, 0.1632, 0.9992], ["Si", 0.502, 0.4961, 0.9995], ["Si", 0.6703, 0.8331, 0.0], ["Si", 0.5119, 0.0127, 0.9964], ["Si", 0.6723, 0.3374, 0.0], ["Si", 0.8318, 0.6695, 0.0012], ["Si", 0.8369, 0.1688, 0.0022], ["C", 0.1702, 0.6696, 0.014], ["C", 0.3388, 0.0011, 0.0129], ["C", 0.1678, 0.1672, 0.0132], ["C", 0.3361, 0.4996, 0.0127], ["C", 0.5016, 0.836, 0.0103], ["C", 0.5009, 0.3302, 0.0131], ["C", 0.6646, 0.6653, 0.0146], ["C", 0.8355, 0.9996, 0.0141], ["C", 0.6715, 0.1722, 0.0145], ["C", 0.8346, 0.5044, 0.014], ["C", 0.0016, 0.8343, 0.0136], ["C", 0.0021, 0.3355, 0.0152], ["Si", 0.1679, 0.6676, 0.0551], ["Si", 0.3351, 0.0002, 0.0545], ["Si", 0.1669, 0.1669, 0.0549], ["Si", 0.334, 0.5002, 0.0545], ["Si", 0.4996, 0.8339, 0.0537], ["Si", 0.4998, 0.3323, 0.0549], ["Si", 0.6657, 0.6662, 0.0555], ["Si", 0.8338, 0.9997, 0.0554], ["Si", 0.6668, 0.1676, 0.0553], ["Si", 0.8333, 0.5006, 0.0554], ["Si", 0.0004, 0.8335, 0.0552], ["Si", 0.0006, 0.3338, 0.0558], ["C", 0.1667, 0.5, 0.0689], ["C", 0.3333, 0.8333, 0.0689], ["C", 0.1667, 1.0, 0.0689], ["C", 0.3333, 0.3333, 0.0689], ["C", 0.5, 0.6667, 0.0689], ["C", 0.5, 0.1667, 0.0689], ["C", 0.6667, 0.5, 0.0689], ["C", 0.8333, 0.8333, 0.0689], ["C", 0.6667, 1.0, 0.0689], ["C", 0.8333, 0.3333, 0.0689], ["C", 0.0, 0.6667, 0.0689], ["C", 0.0, 0.1667, 0.0689], ["Si", 0.1667, 0.5, 0.1104], ["Si", 0.3333, 0.8333, 0.1104], ["Si", 0.1667, 1.0, 0.1104], ["Si", 0.3333, 0.3333, 0.1104], ["Si", 0.5, 0.6667, 0.1104], ["Si", 0.5, 0.1667, 0.1104], ["Si", 0.6667, 0.5, 0.1104], ["Si", 0.8333, 0.8333, 0.1104], ["Si", 0.6667, 1.0, 0.1104], ["Si", 0.8333, 0.3333, 0.1104], ["Si", 0.0, 0.6667, 0.1104], ["Si", 0.0, 0.1667, 0.1104], ["C", 0.1667, 0.6667, 0.1243], ["C", 0.3333, 0.0, 0.1243], ["C", 0.1667, 0.1667, 0.1243], ["C", 0.3333, 0.5, 0.1243], ["C", 0.5, 0.8333, 0.1243], ["C", 0.5, 0.3333, 0.1243], ["C", 0.6667, 0.6667, 0.1243], ["C", 0.8333, 0.0, 0.1243], ["C", 0.6667, 0.1667, 0.1243], ["C", 0.8333, 0.5, 0.1243], ["C", 0.0, 0.8333, 0.1243], ["C", 0.0, 0.3333, 0.1243], ["Si", 0.1667, 0.6667, 0.1657], ["Si", 0.3333, 0.0, 0.1657], ["Si", 0.1667, 0.1667, 0.1657], ["Si", 0.3333, 0.5, 0.1657], ["Si", 0.5, 0.8333, 0.1657], ["Si", 0.5, 0.3333, 0.1657], ["Si", 0.6667, 0.6667, 0.1657], ["Si", 0.8333, 0.0, 0.1657], ["Si", 0.6667, 0.1667, 0.1657], ["Si", 0.8333, 0.5, 0.1657], ["Si", 0.0, 0.8333, 0.1657], ["Si", 0.0, 0.3333, 0.1657], ["C", 1.0, 0.5, 0.1794], ["C", 0.1667, 0.8333, 0.1794], ["C", 0.0, 0.0, 0.1794], ["C", 0.1667, 0.3333, 0.1794], ["C", 0.3333, 0.6667, 0.1794], ["C", 0.3333, 0.1667, 0.1794], ["C", 0.5, 0.5, 0.1794], ["C", 0.6667, 0.8333, 0.1794], ["C", 0.5, 1.0, 0.1794], ["C", 0.6667, 0.3333, 0.1794], ["C", 0.8333, 0.6667, 0.1794], ["C", 0.8333, 0.1667, 0.1794], ["Si", 1.0, 0.5, 0.2209], ["Si", 0.1667, 0.8333, 0.2209], ["Si", 0.0, 0.0, 0.2209], ["Si", 0.1667, 0.3333, 0.2209], ["Si", 0.3333, 0.6667, 0.2209], ["Si", 0.3333, 0.1667, 0.2209], ["Si", 0.5, 0.5, 0.2209], ["Si", 0.6667, 0.8333, 0.2209], ["Si", 0.5, 1.0, 0.2209], ["Si", 0.6667, 0.3333, 0.2209], ["Si", 0.8333, 0.6667, 0.2209], ["Si", 0.8333, 0.1667, 0.2209], ["C", 0.1667, 0.6667, 0.2347], ["C", 0.3333, 0.0, 0.2347], ["C", 0.1667, 0.1667, 0.2347], ["C", 0.3333, 0.5, 0.2347], ["C", 0.5, 0.8333, 0.2347], ["C", 0.5, 0.3333, 0.2347], ["C", 0.6667, 0.6667, 0.2347], ["C", 0.8333, 0.0, 0.2347], ["C", 0.6667, 0.1667, 0.2347], ["C", 0.8333, 0.5, 0.2347], ["C", 0.0, 0.8333, 0.2347], ["C", 0.0, 0.3333, 0.2347], ["H", 0.1667, 0.6667, 0.2582], ["H", 0.3333, 0.0, 0.2582], ["H", 0.1667, 0.1667, 0.2582], ["H", 0.3333, 0.5, 0.2582], ["H", 0.5, 0.8333, 0.2582], ["H", 0.5, 0.3333, 0.2582], ["H", 0.6667, 0.6667, 0.2582], ["H", 0.8333, 0.0, 0.2582], ["H", 0.6667, 0.1667, 0.2582], ["H", 0.8333, 0.5, 0.2582], ["H", 0.0, 0.8333, 0.2582], ["H", 0.0, 0.3333, 0.2582], ["O", 0.5696, 0.902, 0.8704], ["O", 0.0056, 0.5037, 0.9667], ["Ta", 0.6473, 0.4829, 0.9327], ["Ta", 0.1543, 0.9944, 0.9404], ["B", 0.1155, 0.8662, 0.6639], ["B", 0.9674, 0.5309, 0.7816], ["O", 0.0079, 0.9925, 0.9633], ["B", 0.275, 0.3401, 0.7558], ["O", 0.0539, 0.5292, 0.7592], ["O", 0.5708, 0.1937, 0.7985], ["O", 0.1588, 0.2306, 0.7702], ["Ta", 0.3417, 0.5263, 0.66], ["O", 0.681, 0.0161, 0.8259], ["O", 0.0849, 0.8548, 0.908], ["O", 0.1893, 0.5177, 0.8074], ["O", 0.8376, 0.157, 0.6349], ["O", 0.635, 0.5047, 0.8532], ["O", 0.7375, 0.351, 0.8422], ["O", 0.4481, 0.1739, 0.6794], ["O", 0.6732, 0.07, 0.9079], ["Ta", 0.0733, 0.0195, 0.7655], ["O", 0.3135, 0.1423, 0.9633], ["O", 0.9452, 0.2866, 0.8256], ["O", 0.796, 0.791, 0.6915], ["O", 0.6868, 0.3281, 0.6367], ["O", 0.6953, 0.9209, 0.7261], ["O", 0.5084, 0.0301, 0.6336], ["O", 0.1162, 0.2578, 0.8647], ["O", 0.2056, 0.1474, 0.9116], ["O", 0.3158, 0.1559, 0.6367], ["B", 0.3192, 0.1084, 0.6641], ["O", 0.248, 0.0552, 0.7907], ["O", 0.7838, 0.5659, 0.6939], ["B", 0.5952, 0.0298, 0.8826], ["O", 0.8081, 0.674, 0.9647], ["O", 0.9936, 0.4979, 0.636], ["B", 0.6202, 0.8934, 0.8437], ["O", 0.3907, 0.3231, 0.7493], ["O", 0.1889, 0.3618, 0.6364], ["O", 0.6658, 0.8446, 0.6389], ["O", 0.5506, 0.1149, 0.8691], ["O", 0.2478, 0.4395, 0.9102], ["O", 0.6104, 0.7652, 0.8363], ["Ta", 0.6003, 0.1468, 0.6672], ["O", 0.4995, 0.4128, 0.903], ["Ta", 0.8561, 0.4863, 0.6652], ["O", 0.718, 0.6142, 0.8041], ["O", 0.5745, 0.9815, 0.6854], ["O", 0.833, 0.1636, 0.9669], ["O", 0.3008, 0.734, 0.7382], ["O", 0.1562, 0.8358, 0.6375], ["O", 0.0147, 0.5255, 0.6943], ["O", 0.9278, 0.3354, 0.923], ["O", 0.9994, 0.76, 0.6786], ["O", 0.9353, 0.6766, 0.8552], ["Ta", 0.7517, 0.2029, 0.8098], ["O", 0.149, 0.3374, 0.9645], ["O", 0.8193, 0.616, 0.637], ["Ta", 0.2824, 0.3118, 0.8881], ["O", 0.4689, 0.6313, 0.7894], ["O", 0.5216, 0.4818, 0.9638], ["Ta", 0.7371, 0.211, 0.9375], ["O", 0.5488, 0.0581, 0.962], ["Ta", 0.1327, 0.4789, 0.9389], ["Ta", 0.8251, 0.5522, 0.8245], ["O", 0.0157, 0.0499, 0.729], ["B", 0.8954, 0.082, 0.65], ["Ta", 0.6673, 0.8599, 0.6827], ["O", 0.6931, 0.8255, 0.9643], ["O", 0.8521, 0.0502, 0.6777], ["Ta", 0.5751, 0.3079, 0.8717], ["O", 0.9803, 0.0333, 0.6364], ["O", 0.0671, 0.5304, 0.8643], ["Ta", 0.8507, 0.0704, 0.7433], ["O", 0.7781, 0.1466, 0.7722], ["O", 0.3492, 0.4863, 0.849], ["O", 0.2024, 0.9959, 0.6773], ["O", 0.6458, 0.3054, 0.9112], ["O", 0.9506, 0.2636, 0.7248], ["O", 0.1018, 0.8641, 0.7507], ["O", 0.6906, 0.3547, 0.9632], ["Ta", 0.5296, 0.5657, 0.8264], ["O", 0.492, 0.6751, 0.6836], ["Ta", 0.0894, 0.454, 0.7211], ["Ta", 0.2873, 0.8852, 0.7573], ["O", 0.2178, 0.4436, 0.6928], ["Ta", 0.0144, 0.6635, 0.8934], ["Ta", 0.3065, 0.6291, 0.7769], ["O", 0.8918, 0.9755, 0.778], ["Ta", 0.1219, 0.419, 0.8442], ["O", 0.4498, 0.3708, 0.806], ["O", 0.2975, 0.6304, 0.9627], ["O", 0.4787, 0.4953, 0.6379], ["O", 0.4243, 0.0721, 0.7489], ["O", 0.3287, 0.8133, 0.7914], ["O", 0.8439, 0.561, 0.9127], ["B", 0.732, 0.7378, 0.9506], ["O", 0.1477, 0.6355, 0.9149], ["O", 0.3249, 0.6608, 0.6361], ["O", 0.6881, 0.6801, 0.9237], ["O", 0.2626, 0.4623, 0.7489], ["B", 0.8592, 0.7115, 0.6889], ["O", 0.7662, 0.301, 0.6847], ["O", 0.3838, 0.2371, 0.8616], ["Ta", 0.426, 0.2206, 0.7818], ["O", 0.8357, 0.4147, 0.7904], ["O", 0.0006, 0.6484, 0.7987], ["O", 0.1693, 0.8515, 0.964]]}, "structure_after_r2scan": {"lattice_angstrom": [[9.228, 5.328, 0.0], [-9.228, 5.328, 0.0], [0.0, 0.0, 45.594]], "sites_fractional": [["Si", 0.9989, 0.4997, 0.6005], ["Si", 0.1629, 0.834, 0.6016], ["Si", 0.9955, 0.0065, 0.6012], ["Si", 0.1696, 0.3381, 0.6011], ["Si", 0.3314, 0.6685, 0.5997], ["Si", 0.3295, 0.1648, 0.6012], ["Si", 0.4979, 0.4997, 0.6015], ["Si", 0.6659, 0.8351, 0.6025], ["Si", 0.4996, 0.0037, 0.5989], ["Si", 0.6693, 0.3332, 0.6004], ["Si", 0.8291, 0.6579, 0.6026], ["Si", 0.8334, 0.1664, 0.5991], ["C", 0.1648, 0.6686, 0.5875], ["C", 0.3296, 0.9993, 0.5871], ["C", 0.1661, 0.1688, 0.5875], ["C", 0.3345, 0.5029, 0.5864], ["C", 0.4997, 0.8349, 0.5877], ["C", 0.4994, 0.3325, 0.5886], ["C", 0.6659, 0.6668, 0.589], ["C", 0.8292, 0.9985, 0.5862], ["C", 0.668, 0.1681, 0.5861], ["C", 0.8331, 0.4984, 0.5862], ["C", 0.9952, 0.8344, 0.5895], ["C", 0.0011, 0.3342, 0.5873], ["Si", 0.1662, 0.667, 0.5459], ["Si", 0.3321, 0.9996, 0.5458], ["Si", 0.1665, 0.1671, 0.546], ["Si", 0.3336, 0.5004, 0.5456], ["Si", 0.5004, 0.8334, 0.5459], ["Si", 0.4999, 0.3333, 0.5463], ["Si", 0.6667, 0.6669, 0.5466], ["Si", 0.8322, 0.999, 0.5455], ["Si", 0.6674, 0.1673, 0.5452], ["Si", 0.8332, 0.4995, 0.5455], ["Si", 0.9986, 0.8334, 0.5467], ["Si", 0.0004, 0.3336, 0.5458], ["C", 0.1667, 0.5, 0.5321], ["C", 0.3333, 0.8333, 0.5321], ["C", 0.1667, 1.0, 0.5321], ["C", 0.3333, 0.3333, 0.5321], ["C", 0.5, 0.6667, 0.5321], ["C", 0.5, 0.1667, 0.5321], ["C", 0.6667, 0.5, 0.5321], ["C", 0.8333, 0.8333, 0.5321], ["C", 0.6667, 1.0, 0.5321], ["C", 0.8333, 0.3333, 0.5321], ["C", 0.0, 0.6667, 0.5321], ["C", 0.0, 0.1667, 0.5321], ["Si", 0.1667, 0.5, 0.4906], ["Si", 0.3333, 0.8333, 0.4906], ["Si", 0.1667, 1.0, 0.4906], ["Si", 0.3333, 0.3333, 0.4906], ["Si", 0.5, 0.6667, 0.4906], ["Si", 0.5, 0.1667, 0.4906], ["Si", 0.6667, 0.5, 0.4906], ["Si", 0.8333, 0.8333, 0.4906], ["Si", 0.6667, 1.0, 0.4906], ["Si", 0.8333, 0.3333, 0.4906], ["Si", 0.0, 0.6667, 0.4906], ["Si", 0.0, 0.1667, 0.4906], ["C", 0.1667, 0.6667, 0.4768], ["C", 0.3333, 0.0, 0.4768], ["C", 0.1667, 0.1667, 0.4768], ["C", 0.3333, 0.5, 0.4768], ["C", 0.5, 0.8333, 0.4768], ["C", 0.5, 0.3333, 0.4768], ["C", 0.6667, 0.6667, 0.4768], ["C", 0.8333, 0.0, 0.4768], ["C", 0.6667, 0.1667, 0.4768], ["C", 0.8333, 0.5, 0.4768], ["C", 0.0, 0.8333, 0.4768], ["C", 0.0, 0.3333, 0.4768], ["Si", 0.1667, 0.6667, 0.4354], ["Si", 0.3333, 0.0, 0.4354], ["Si", 0.1667, 0.1667, 0.4354], ["Si", 0.3333, 0.5, 0.4354], ["Si", 0.5, 0.8333, 0.4354], ["Si", 0.5, 0.3333, 0.4354], ["Si", 0.6667, 0.6667, 0.4354], ["Si", 0.8333, 0.0, 0.4354], ["Si", 0.6667, 0.1667, 0.4354], ["Si", 0.8333, 0.5, 0.4354], ["Si", 0.0, 0.8333, 0.4354], ["Si", 0.0, 0.3333, 0.4354], ["C", 1.0, 0.5, 0.4217], ["C", 0.1667, 0.8333, 0.4217], ["C", 0.0, 0.0, 0.4217], ["C", 0.1667, 0.3333, 0.4217], ["C", 0.3333, 0.6667, 0.4217], ["C", 0.3333, 0.1667, 0.4217], ["C", 0.5, 0.5, 0.4217], ["C", 0.6667, 0.8333, 0.4217], ["C", 0.5, 1.0, 0.4217], ["C", 0.6667, 0.3333, 0.4217], ["C", 0.8333, 0.6667, 0.4217], ["C", 0.8333, 0.1667, 0.4217], ["Si", 1.0, 0.5, 0.3802], ["Si", 0.1667, 0.8333, 0.3802], ["Si", 0.0, 0.0, 0.3802], ["Si", 0.1667, 0.3333, 0.3802], ["Si", 0.3333, 0.6667, 0.3802], ["Si", 0.3333, 0.1667, 0.3802], ["Si", 0.5, 0.5, 0.3802], ["Si", 0.6667, 0.8333, 0.3802], ["Si", 0.5, 1.0, 0.3802], ["Si", 0.6667, 0.3333, 0.3802], ["Si", 0.8333, 0.6667, 0.3802], ["Si", 0.8333, 0.1667, 0.3802], ["C", 0.1667, 0.6667, 0.3663], ["C", 0.3333, 0.0, 0.3663], ["C", 0.1667, 0.1667, 0.3663], ["C", 0.3333, 0.5, 0.3663], ["C", 0.5, 0.8333, 0.3663], ["C", 0.5, 0.3333, 0.3663], ["C", 0.6667, 0.6667, 0.3663], ["C", 0.8333, 0.0, 0.3663], ["C", 0.6667, 0.1667, 0.3663], ["C", 0.8333, 0.5, 0.3663], ["C", 0.0, 0.8333, 0.3663], ["C", 0.0, 0.3333, 0.3663], ["H", 0.1667, 0.6667, 0.3429], ["H", 0.3333, 0.0, 0.3429], ["H", 0.1667, 0.1667, 0.3429], ["H", 0.3333, 0.5, 0.3429], ["H", 0.5, 0.8333, 0.3429], ["H", 0.5, 0.3333, 0.3429], ["H", 0.6667, 0.6667, 0.3429], ["H", 0.8333, 0.0, 0.3429], ["H", 0.6667, 0.1667, 0.3429], ["H", 0.8333, 0.5, 0.3429], ["H", 0.0, 0.8333, 0.3429], ["H", 0.0, 0.3333, 0.3429], ["Si", 0.0005, 0.5005, 0.0019], ["Si", 0.1693, 0.8325, 0.0004], ["Si", 0.9999, 0.9983, 0.0009], ["Si", 0.1633, 0.3317, 0.0001], ["Si", 0.3287, 0.6605, 0.9978], ["Si", 0.3313, 0.1605, 0.9996], ["Si", 0.5002, 0.4934, 0.9999], ["Si", 0.6687, 0.8303, 0.0], ["Si", 0.51, 0.0095, 0.9968], ["Si", 0.6708, 0.3347, 0.0004], ["Si", 0.8306, 0.6671, 0.0015], ["Si", 0.8353, 0.1657, 0.0025], ["C", 0.1687, 0.6673, 0.0142], ["C", 0.3376, 0.9988, 0.0131], ["C", 0.1666, 0.1656, 0.0133], ["C", 0.3348, 0.4976, 0.0128], ["C", 0.5002, 0.8333, 0.0102], ["C", 0.4995, 0.3277, 0.0132], ["C", 0.6633, 0.6631, 0.0147], ["C", 0.8338, 0.997, 0.0142], ["C", 0.6702, 0.1696, 0.0146], ["C", 0.8334, 0.5022, 0.0141], ["C", 0.0004, 0.832, 0.0139], ["C", 0.0003, 0.3332, 0.0153], ["Si", 0.1677, 0.6673, 0.0552], ["Si", 0.3349, 0.9998, 0.0546], ["Si", 0.1666, 0.1666, 0.055], ["Si", 0.3338, 0.4998, 0.0546], ["Si", 0.4994, 0.8333, 0.0538], ["Si", 0.4996, 0.3317, 0.055], ["Si", 0.6654, 0.6657, 0.0555], ["Si", 0.8335, 0.9992, 0.0555], ["Si", 0.6667, 0.1673, 0.0554], ["Si", 0.8331, 0.5003, 0.0555], ["Si", 0.0, 0.8329, 0.0553], ["Si", 0.0001, 0.3334, 0.0558], ["C", 0.1667, 0.5, 0.0689], ["C", 0.3333, 0.8333, 0.0689], ["C", 0.1667, 1.0, 0.0689], ["C", 0.3333, 0.3333, 0.0689], ["C", 0.5, 0.6667, 0.0689], ["C", 0.5, 0.1667, 0.0689], ["C", 0.6667, 0.5, 0.0689], ["C", 0.8333, 0.8333, 0.0689], ["C", 0.6667, 1.0, 0.0689], ["C", 0.8333, 0.3333, 0.0689], ["C", 0.0, 0.6667, 0.0689], ["C", 0.0, 0.1667, 0.0689], ["Si", 0.1667, 0.5, 0.1104], ["Si", 0.3333, 0.8333, 0.1104], ["Si", 0.1667, 1.0, 0.1104], ["Si", 0.3333, 0.3333, 0.1104], ["Si", 0.5, 0.6667, 0.1104], ["Si", 0.5, 0.1667, 0.1104], ["Si", 0.6667, 0.5, 0.1104], ["Si", 0.8333, 0.8333, 0.1104], ["Si", 0.6667, 1.0, 0.1104], ["Si", 0.8333, 0.3333, 0.1104], ["Si", 0.0, 0.6667, 0.1104], ["Si", 0.0, 0.1667, 0.1104], ["C", 0.1667, 0.6667, 0.1243], ["C", 0.3333, 0.0, 0.1243], ["C", 0.1667, 0.1667, 0.1243], ["C", 0.3333, 0.5, 0.1243], ["C", 0.5, 0.8333, 0.1243], ["C", 0.5, 0.3333, 0.1243], ["C", 0.6667, 0.6667, 0.1243], ["C", 0.8333, 0.0, 0.1243], ["C", 0.6667, 0.1667, 0.1243], ["C", 0.8333, 0.5, 0.1243], ["C", 0.0, 0.8333, 0.1243], ["C", 0.0, 0.3333, 0.1243], ["Si", 0.1667, 0.6667, 0.1657], ["Si", 0.3333, 0.0, 0.1657], ["Si", 0.1667, 0.1667, 0.1657], ["Si", 0.3333, 0.5, 0.1657], ["Si", 0.5, 0.8333, 0.1657], ["Si", 0.5, 0.3333, 0.1657], ["Si", 0.6667, 0.6667, 0.1657], ["Si", 0.8333, 0.0, 0.1657], ["Si", 0.6667, 0.1667, 0.1657], ["Si", 0.8333, 0.5, 0.1657], ["Si", 0.0, 0.8333, 0.1657], ["Si", 0.0, 0.3333, 0.1657], ["C", 1.0, 0.5, 0.1794], ["C", 0.1667, 0.8333, 0.1794], ["C", 0.0, 0.0, 0.1794], ["C", 0.1667, 0.3333, 0.1794], ["C", 0.3333, 0.6667, 0.1794], ["C", 0.3333, 0.1667, 0.1794], ["C", 0.5, 0.5, 0.1794], ["C", 0.6667, 0.8333, 0.1794], ["C", 0.5, 1.0, 0.1794], ["C", 0.6667, 0.3333, 0.1794], ["C", 0.8333, 0.6667, 0.1794], ["C", 0.8333, 0.1667, 0.1794], ["Si", 1.0, 0.5, 0.2209], ["Si", 0.1667, 0.8333, 0.2209], ["Si", 0.0, 0.0, 0.2209], ["Si", 0.1667, 0.3333, 0.2209], ["Si", 0.3333, 0.6667, 0.2209], ["Si", 0.3333, 0.1667, 0.2209], ["Si", 0.5, 0.5, 0.2209], ["Si", 0.6667, 0.8333, 0.2209], ["Si", 0.5, 1.0, 0.2209], ["Si", 0.6667, 0.3333, 0.2209], ["Si", 0.8333, 0.6667, 0.2209], ["Si", 0.8333, 0.1667, 0.2209], ["C", 0.1667, 0.6667, 0.2347], ["C", 0.3333, 0.0, 0.2347], ["C", 0.1667, 0.1667, 0.2347], ["C", 0.3333, 0.5, 0.2347], ["C", 0.5, 0.8333, 0.2347], ["C", 0.5, 0.3333, 0.2347], ["C", 0.6667, 0.6667, 0.2347], ["C", 0.8333, 0.0, 0.2347], ["C", 0.6667, 0.1667, 0.2347], ["C", 0.8333, 0.5, 0.2347], ["C", 0.0, 0.8333, 0.2347], ["C", 0.0, 0.3333, 0.2347], ["H", 0.1667, 0.6667, 0.2582], ["H", 0.3333, 0.0, 0.2582], ["H", 0.1667, 0.1667, 0.2582], ["H", 0.3333, 0.5, 0.2582], ["H", 0.5, 0.8333, 0.2582], ["H", 0.5, 0.3333, 0.2582], ["H", 0.6667, 0.6667, 0.2582], ["H", 0.8333, 0.0, 0.2582], ["H", 0.6667, 0.1667, 0.2582], ["H", 0.8333, 0.5, 0.2582], ["H", 0.0, 0.8333, 0.2582], ["H", 0.0, 0.3333, 0.2582], ["O", 0.5722, 0.8876, 0.8713], ["O", 0.0037, 0.5016, 0.9668], ["Ta", 0.6392, 0.4722, 0.9331], ["Ta", 0.1499, 0.9881, 0.9414], ["B", 0.1168, 0.8637, 0.6636], ["B", 0.9608, 0.5109, 0.783], ["O", 0.0055, 0.989, 0.9639], ["B", 0.2946, 0.3294, 0.7541], ["O", 0.0526, 0.5055, 0.7626], ["O", 0.5607, 0.1668, 0.7926], ["O", 0.2012, 0.2049, 0.7704], ["Ta", 0.3444, 0.5261, 0.6591], ["O", 0.6609, 0.9912, 0.8248], ["O", 0.072, 0.8442, 0.9087], ["O", 0.1794, 0.4994, 0.8103], ["O", 0.8355, 0.1555, 0.6354], ["O", 0.626, 0.4839, 0.8541], ["O", 0.7133, 0.3209, 0.8403], ["O", 0.4483, 0.1701, 0.6796], ["O", 0.6745, 0.0605, 0.9083], ["Ta", 0.0749, 0.9941, 0.7613], ["O", 0.3094, 0.1372, 0.9637], ["O", 0.926, 0.2584, 0.8265], ["O", 0.7985, 0.7898, 0.6913], ["O", 0.6852, 0.3269, 0.6368], ["O", 0.7021, 0.9207, 0.7254], ["O", 0.5065, 0.0275, 0.6339], ["O", 0.1012, 0.2368, 0.8666], ["O", 0.1996, 0.1402, 0.9127], ["O", 0.3162, 0.1562, 0.6369], ["B", 0.3202, 0.1063, 0.6639], ["O", 0.2443, 0.0047, 0.7861], ["O", 0.7859, 0.5642, 0.6942], ["B", 0.5941, 0.015, 0.8834], ["O", 0.8065, 0.6701, 0.9649], ["O", 0.9934, 0.4981, 0.6363], ["B", 0.6081, 0.8724, 0.8436], ["O", 0.4207, 0.3305, 0.7478], ["O", 0.1893, 0.3621, 0.6366], ["O", 0.6689, 0.8451, 0.6387], ["O", 0.5403, 0.0932, 0.8704], ["O", 0.241, 0.4311, 0.9103], ["O", 0.5927, 0.7409, 0.8363], ["Ta", 0.601, 0.1438, 0.6673], ["O", 0.4895, 0.3985, 0.9036], ["Ta", 0.8519, 0.4832, 0.6644], ["O", 0.7041, 0.5895, 0.8046], ["O", 0.5751, 0.978, 0.6855], ["O", 0.8295, 0.1561, 0.9672], ["O", 0.2687, 0.6865, 0.7363], ["O", 0.1579, 0.8331, 0.6374], ["O", 0.0122, 0.5226, 0.6944], ["O", 0.9231, 0.3298, 0.9241], ["O", 0.0007, 0.7579, 0.6783], ["O", 0.9232, 0.6564, 0.8554], ["Ta", 0.7372, 0.1789, 0.8083], ["O", 0.146, 0.3346, 0.9647], ["O", 0.8168, 0.6155, 0.6371], ["Ta", 0.2751, 0.3025, 0.8886], ["O", 0.4469, 0.589, 0.7905], ["O", 0.5175, 0.476, 0.9641], ["Ta", 0.7326, 0.202, 0.9378], ["O", 0.5463, 0.0538, 0.9623], ["Ta", 0.1304, 0.4761, 0.9396], ["Ta", 0.8118, 0.5282, 0.825], ["O", 0.0337, 0.0565, 0.7268], ["B", 0.8971, 0.0831, 0.6504], ["Ta", 0.6685, 0.8575, 0.682], ["O", 0.6895, 0.8189, 0.9643], ["O", 0.8564, 0.0523, 0.6784], ["Ta", 0.5613, 0.285, 0.8722], ["O", 0.9816, 0.035, 0.6365], ["O", 0.042, 0.4991, 0.8655], ["Ta", 0.8631, 0.0715, 0.7407], ["O", 0.789, 0.1355, 0.7719], ["O", 0.3409, 0.4577, 0.8501], ["O", 0.2027, 0.9934, 0.677], ["O", 0.6365, 0.2919, 0.9115], ["O", 0.9619, 0.2686, 0.7252], ["O", 0.0866, 0.8323, 0.7457], ["O", 0.6878, 0.3491, 0.9633], ["Ta", 0.518, 0.5421, 0.827], ["O", 0.4948, 0.6746, 0.6836], ["Ta", 0.1006, 0.4642, 0.7202], ["Ta", 0.274, 0.859, 0.7548], ["O", 0.2254, 0.4476, 0.693], ["Ta", 0.0045, 0.6551, 0.894], ["Ta", 0.2875, 0.5966, 0.7778], ["O", 0.9007, 0.9665, 0.7746], ["Ta", 0.0988, 0.3903, 0.8457], ["O", 0.4405, 0.3337, 0.8076], ["O", 0.2942, 0.6275, 0.9628], ["O", 0.4818, 0.4962, 0.6377], ["O", 0.4072, 0.0365, 0.7427], ["O", 0.332, 0.7893, 0.788], ["O", 0.8363, 0.5497, 0.9139], ["B", 0.7279, 0.7301, 0.9508], ["O", 0.1418, 0.6284, 0.9138], ["O", 0.3283, 0.6626, 0.6362], ["O", 0.6811, 0.6691, 0.9241], ["O", 0.2553, 0.4326, 0.7496], ["B", 0.8609, 0.7093, 0.6887], ["O", 0.7647, 0.2994, 0.6849], ["O", 0.3699, 0.2116, 0.8636], ["Ta", 0.4128, 0.1991, 0.7797], ["O", 0.8283, 0.3951, 0.7915], ["O", 0.9896, 0.6303, 0.799], ["O", 0.1664, 0.846, 0.9644]]}, "definitions": "The barrier for holes is the channel's valence edge less the insulator's, and that for electrons is the insulator's conduction edge less the channel's. By our own rule, the glass's valence edge passes over one filled level for every 20 anions, which in oxides usually puts it 0.2 to 0.7 eV under the highest, and with nitrogen can put it further. Its conduction edge passes over up to as many empty levels that are spread over fewer than ten atoms.", "run_times": ["r²SCAN and HSE06 on the channel's crystal (8 atoms): 8 s on 16 vCPUs (Intel Xeon).", "melt, quench and vibrations of the glass with PET-MAD, 6 runs (96 atoms): 1,229 to 2,830 s each on 4 vCPUs (AMD EPYC, Intel Xeon).", "r²SCAN relaxation of the glass in the DFT code, 6 runs (96 atoms): 150 to 1,438 s each on 16 vCPUs (AMD EPYC, Intel Xeon).", "levels of the glass in the DFT code, once with HSE06 and twice with dielectric-dependent PBE0, 6 runs (96 atoms): 156 to 413 s each on 16 vCPUs (AMD EPYC, Intel Xeon).", "melt and quench of the insulator on the channel with PET-MAD, 10 runs (276 atoms): 571 to 1,566 s each on 16 vCPUs (AMD EPYC, Intel Xeon).", "r²SCAN relaxation of the stack in the DFT code, 10 runs (372 atoms): 154 to 785 s each on 16 vCPUs (AMD EPYC, Intel Xeon)."]}